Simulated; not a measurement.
{"formula": "CaGe4O9", "space_group": "C2", "property": "point defect", "of": {"defect": "interstitial H"}, "method": {"name": "r²SCAN supercell at one k-point, searched from several starting structures in PBEsol, corrected for its size, and set against HSE06's band edges", "program": "VASP 6.6.1, with our DFT code for the band edges and the permittivity, and pydefect 0.10.1 for the correction", "known_error": "Hydrogen's levels were 0.07 eV from measured ones on average in eight semiconductors, though in wide gaps it came out deep where a shallow state is also seen; formation energies were 0.5 eV off for Schottky and Frenkel pairs, nearly all in halides, and a like calculation of neutral oxygen vacancies was 0.8 eV off."}, "notes": ["Charges from +1 to −1 were calculated, in a supercell of 70 atoms whose images lie 10.1 Å apart. There, at one mean-value k-point, away from Γ, VASP relaxed eleven defect structures with PBEsol, and then, with r²SCAN, the best at each charge that the defect held. A relaxation stops, often at its first step in the second functional, once it is predicted to gain under 4 meV more in the first or 8 meV in the second, and that gain is counted. One that runs out of steps may have up to 50 meV left. The size correction (after Kumagai and Oba) uses a static permittivity of 11.2 to 12.0 by axis.", "Only its likeliest places were calculated, so a lower one may have been missed. Only the nearest neighbours are listed, so longer bonds may be left out. HSE06 often makes so wide a gap too narrow, by a few tenths of an eV or, in the widest, by over 2 eV, so levels may lie further from one edge or both than is given, and one just inside the true gap may be missed. The edges' error also passes into the formation energies of charged states, and of those with a shallow or localised carrier.", "The remaining notes are on the crystal's structure and ground state.", "The gap in r²SCAN is typically 20 to 30% too narrow, by our tests."], "caution": "Some of these results are doubtful; see the notes after them.", "values": {"host_band_gap_eV": 5.17, "stable_charges": [1, -1], "transition_levels": [{"charges": "+1/-1", "above_valence_band_eV": 4.2, "below_conduction_band_eV": 0.97}], "formation_energy_with_fermi_level_at_valence_band_top_eV": {"+1": -2.6, "-1": 5.8}, "formation_energy_with_fermi_level_in_mid_gap_eV": -0.01, "growth_for_these_energies": {"favours_the_defect": "most", "chemical_potentials_from_elements_at_0_K_eV": {"H": -0.71}, "in_equilibrium_with": ["H₂ gas at 1000 K and 1 bar"]}}, "structure": {"cell": {"a": 7.208, "b": 11.119, "c": 4.715, "beta": 116.13}, "sites": [["Ca", "2a", 0, 0, 0], ["Ge", "2a", 0, 0.6865, 0], ["Ge", "2b", 0, 0.5105, 0.5], ["Ge", "4c", 0.2249, 0.286, 0.3173], ["O", "2a", 0, 0.2295, 0], ["O", "4c", 0.1051, 0.8168, 0.8467], ["O", "4c", 0.1441, 0.5718, 0.8755], ["O", "4c", 0.2017, 0.4211, 0.4918], ["O", "4c", 0.2218, 0.6731, 0.4023]], "relaxed_in": "r²SCAN", "starting_structure": "a calculated one from the Open Quantum Materials Database"}, "ground_state": {"method": "r²SCAN", "program": "our DFT code", "energy_above_hull_meV_per_atom": 27, "magnetic_order": "none"}, "notes_on_the_results": {"notes": ["Aligned by the mean electrostatic potential, HSE06's valence-band top lies 0.84 eV below r²SCAN's, and its conduction-band bottom 0.33 eV above r²SCAN's, whose gap is 4.00 eV with the supercell's settings. Unless it is said below, a deep level stays put while those edges move, so its depth changes by that edge's shift.", "The level (+1/−1) takes more than one electron at once (negative U), and there the charge 0 lies 0.23 eV higher with its electron self-trapped (and its self-interaction taken out).", "At a charge of +1, it has 1 O at 0.98 Å. At a charge of −1, it has 1 Ge at 1.55 Å.", "The following capture's numbers are only for information, and aren't settled, since one of its two states is never stable. At a charge of 0 the defect can capture a hole from the valence-band top, which frees 4.43 eV. The atoms then move, by 5.2 amu^½ Å in mass-weighted distance, and give 2.26 eV to phonons, so the emission peaks at 2.17 eV. Of that relaxation, 0.43 eV is the correction for the cell's size, mostly for the ions' polarisation beyond it. The motion and its forces are only those within the cell. By the forces that set off that motion, the phonons' mean energy is 55 meV, and so the Huang–Rhys factor is 41. That makes the band 0.83 eV wide at half its height in the cold, and 0.93 eV at 300 K. The two states' parabolas cross 0.52 eV up, which is the classical barrier to capture without light. Any error in HSE06's gap passes into these energies. This capture is at the level (+1/0), 4.43 eV above the valence-band top and 0.74 eV below the conduction-band bottom. That isn't among the levels above, since the state at a charge of 0 misses being stable by 0.23 eV where it comes nearest. In that state the electron traps itself. 36% of its orbital is on one Ge, with 41% in all on two O nearby. The Ge's 4 bonds to O, of 1.74 to 1.84 Å, lengthen by between 0.05 and 0.13 Å. The Ge moves 0.38 Å relative to those neighbours.", "With the Fermi level at the valence-band top, the formation energy is 1.83 eV at a charge of 0. By these runs that charge is never stable.", "H₂ is taken as no richer than at 1000 K and 1 bar, and all else is at 0 K. Steam and hydrogen's other gaseous compounds are counted only as solids at 0 K, so in a crystal that hydrogen reduces easily the true formation energy is higher. With the Fermi level less than 2.60 eV above the valence-band top its energy is below zero, so it would form until it had pushed the Fermi level back."]}, "run_times": {"this_property": ["Our DFT code, r²SCAN single point (14 atoms, 60 k-points): 13 s on 4 vCPUs (AMD EPYC).", "Our DFT code, HSE06 single point with band energies (14 atoms, 36 k-points, bands at 3 k-points): 48 s on 16 vCPUs (AMD EPYC).", "Our DFT code, r²SCAN single point with band energies (14 atoms, 105 k-points, bands at 4 k-points): 20 s on 4 vCPUs (AMD EPYC).", "Our DFT code, r²SCAN DFPT Γ-point phonons, permittivity and Born charges with their ground state (14 atoms, 60 k-points, further k-points of its own for the field's response): 36 s on 16 vCPUs (AMD EPYC).", "pydefect, finite-size charge corrections, 16 runs: 2 to 3 s each on 4 vCPUs (AMD EPYC), summing to 37 s.", "Its runs, timed or not, include those on the perfect crystal, and any on an element, but not those behind its hull of competing phases."]}}